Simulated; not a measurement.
{"formula": "La2RhIr4B4", "space_group": "Fmmm", "property": "Bader charges", "method": {"name": "r²SCAN, with Bader's analysis of the density", "program": "our DFT code", "known_error": "In our tests on over 100 crystals, our DFT code's and VASP's mean charges of an element differed by 0.01 e in the median, and by about 0.3 e at most, in perchlorates, where our DFT code's match a calculation with all the electrons."}, "notes": ["Sites are numbered by element in the order of the structure's list, and are given only where an element's atoms differ by 0.05 e or more.", "A Bader charge is not an oxidation state: in a salt it's usually smaller, and in an alloy it also counts how the atoms share the space.", "Our own script averages the atoms' charges, and gives any maximum of the density on a bond between two like atoms of a non-metal or metalloid to those atoms.", "Electrons between the atoms, as in an electride, count as an atom's unless the density has a maximum there.", "The values leave out spin–orbit coupling."], "structure": {"cell": {"a": 5.555, "b": 10.099, "c": 11.346}, "sites": [["La", "8i", 0, 0, 0.3588], ["Rh", "4a", 0, 0, 0], ["Ir", "8e", 0.25, 0.25, 0], ["Ir", "8f", 0.25, 0.25, 0.25], ["B", "16m", 0, 0.1621, 0.1299]], "relaxed_in": "r²SCAN", "starting_structure": "a calculated one from the Open Quantum Materials Database"}, "values": {"mean_charges_e": {"La": 1.59, "Rh": -0.5, "Ir": -0.64, "B": -0.03}, "charges_of_unlike_sites_e": {"Ir1": -0.53, "Ir2": -0.75}, "mean_basin_volumes_Å3": {"La": 19.3, "Rh": 17.3, "Ir": 17.7, "B": 8.2}}, "ground_state": {"method": "r²SCAN", "program": "our DFT code", "energy_above_hull_meV_per_atom": 18, "magnetic_order": "none"}, "run_times": {"this_property": ["Our DFT code, r²SCAN single point with Bader charges (11 atoms, 640 k-points): 20 s on 16 vCPUs (AMD EPYC)."]}}